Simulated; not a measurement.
{"formula": "BiFeO4", "space_group": "I4_1/a", "property": "band gap", "method": {"name": "HSE06, without phonons or spin–orbit coupling, but for the values that name the coupling", "program": "dft", "known_error": "In our tests on 44 magnetic insulators of 3d metals, HSE06 missed the measured gap, mostly an edge of absorption, by 0.7 eV on average, and was usually too wide."}, "notes": ["Those differ slightly, which adds to the error of any difference between the runs, and can by itself fail a check.", "HSE06's band edges were sought on its k-mesh, at points where the ground state's bands lie at or near their edges, and where its own levels pointed to a narrower gap. So a place that symmetry doesn't fix is usually taken from those bands, and is only rough.", "HSE06 can hold up moments and open a false gap in a compound that is really a metal, as many with one d electron or a mixed valence are.", "That is with the moments along c, and is only an estimate, since a magnet's band edges may be other states in the two methods.", "Coordinates of k are in the reciprocal axes of the conventional cell.", "The remaining notes are on the crystal's structure and ground state.", "r²SCAN+U can choose the wrong magnetic order, or give one to a crystal that really has none."], "caution": "The crystal's structure or ground state is in some doubt; see the notes after the results.", "values": {"band_gap_eV": 0.99, "gap_type": "indirect, but nearly direct", "valence_top_at": "near k = (0.16, 0.24, 0)", "conduction_bottom_at": "Γ", "least_direct_gap_eV": 1.02, "least_direct_gap_at": "Γ", "band_gap_with_spin_orbit_eV": 1.02, "sizes_of_the_largest_moments_within_atomic_spheres_μB": {"Fe": 3.88}}, "structure": {"origin_choice": 2, "cell": {"a": 5.026, "c": 10.91}, "sites": [["Bi", "4a", 0, 0.25, 0.125], ["Fe", "4b", 0, 0.25, 0.625], ["O", "16f", 0.2024, 0.014, 0.2911]], "relaxed_in": "r²SCAN+U (U = 2.5 eV on Fe)", "starting_structure": "a calculated one from the Alexandria database"}, "ground_state": {"method": "r²SCAN+U", "program": "dft", "energy_above_hull_meV_per_atom": 126, "band_gap_eV": 0.24, "band_gap_with_spin_orbit_eV": 0.27, "magnetic_order": "antiferromagnetic"}, "notes_on_the_results": {"notes": ["The gap with spin–orbit coupling is HSE06's, plus the 0.03 eV that the coupling adds to the gap in r²SCAN+U on this structure.", "The coupling changes the ground state's gap, and its direct gaps on average, by so little that the bands are taken not to be inverted by it.", "The remaining notes are on the crystal's structure and ground state.", "Another structure of this formula, one built by analogy with a form of FeSbO₄, in space group Cmmm, lies 85 meV per atom below the crystal."]}, "run_times": {"this_property": ["HSE06 single point with band energies, 2 runs (12 atoms, 4×4×4 k-mesh, spin-polarised): 51 s (bands at 2 k-points) and 51 s (bands at 3 k-points) on 16 vCPUs (AMD EPYC).", "PBEsol+U single point, 2 runs (12 atoms, 16 k-points, spin-polarised): 6 to 7 s each on 4 vCPUs (AMD EPYC).", "PBEsol+U search for the lowest filling of the orbitals (12 atoms, 16 k-points, spin-polarised, light settings): 5 s on 4 vCPUs (AMD EPYC).", "HSE06 single point with band energies (12 atoms, 4×4×4 k-mesh, bands at 2 k-points, spin-polarised): 1.7 min on 16 vCPUs (AMD EPYC).", "Together these used 56 vCPU-minutes."]}}